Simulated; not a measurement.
{"formula": "MgFe2", "space_group": "P6_3/mmc", "property": "electric field gradients and quadrupole couplings", "method": {"name": "r²SCAN", "program": "dft", "known_error": "In our tests on 74 crystals, none a known magnet or with a U, 83 quadrupole couplings lay typically 10% from the measured ones, but small ones can be far off, and in four salts with nearly degenerate d orbitals Fe's Mössbauer splittings were mostly 1.6 to 3 times too large."}, "notes": ["The gradients are for atoms at rest. Vzz is the tensor's principal value of largest size. A coupling is the size of eQVzz/h, for the isotope's tabulated quadrupole moment Q (Stone, IAEA, INDC(NDS)-0833, 2021). A site's number counts its element's sites in the structure's order.", "The gradients are those of the magnetic state, whose order, uneven filling of the orbitals or slight distortion can give a site a gradient or an asymmetry that the structure's symmetry forbids. Where it makes a site's atoms differ, the largest is given. An NQR line leaves out the hyperfine field of that order, which would split it.", "The remaining notes are on the crystal's structure and ground state.", "r²SCAN puts the magnetic metals Cr, Fe and Co too low in energy beside many of their compounds, so one that has been made can seem unstable, most of all where that element is among its competing phases.", "r²SCAN can give a metal moments that are too large, or that the real one lacks, and can choose the wrong order."], "caution": "Some of these results are doubtful; see the notes after them.", "values": {"sites": {"Mg": {"Vzz_1e21_V_per_m2": 0.02}, "Fe1": {"Vzz_1e21_V_per_m2": -7.83, "asymmetry": 0.0}, "Fe2": {"Vzz_1e21_V_per_m2": -9.16, "asymmetry": 0.07}}}, "structure": {"cell": {"a": 4.991, "c": 8.05}, "sites": [["Mg", "4f", "1/3", "2/3", 0.0608], ["Fe", "2a", 0, 0, 0], ["Fe", "6h", 0.8348, 0.6696, 0.25]], "relaxed_in": "r²SCAN", "starting_structure": "a calculated one from the Open Quantum Materials Database"}, "ground_state": {"method": "r²SCAN", "program": "dft", "energy_above_hull_meV_per_atom": 149, "magnetic_order": "ferromagnetic", "kind_of_order_is_decided_in_this_method": false}, "notes_on_the_results": {"notes": ["At Fe1 and Fe2, a coarser mesh of k-points may change the gradient by up to a quarter, or by 0.04 × 10²¹ V/m² where it is small.", "At Mg the asymmetry comes out as 0.00, with Vzz along c (towards a neighbouring Mg), and 25Mg's coupling and highest NQR line as 0.072 and 0.022 MHz. Only Vzz is given as a value, and it shows only that the gradient is near zero, since in a metal so small a one may be mostly the k-mesh's noise.", "The remaining notes are on the crystal's structure and ground state.", "The magnetic order is undecided, since the lowest states are too close to rank with confidence."]}, "run_times": {"this_property": ["r²SCAN single point with electric field gradients, 2 runs (12 atoms, spin-polarised): 14 s (600 k-points) and 32 s (1,352 k-points) on 16 vCPUs (AMD EPYC)."]}}